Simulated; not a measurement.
{"formula": "KCuThS3", "space_group": "Cmcm", "property": "dielectric response", "method": {"name": "r²SCAN perturbation theory, at 0 K", "program": "dft", "known_error": "In our tests against measurements, in r²SCAN, electronic permittivities over 5, in transition metals' compounds, were typically 16% too high (12 crystals), and static ones under 20 in those compounds were 13% off (10, mostly measured at room temperature)."}, "notes": ["Our six compounds of Cu had electronic permittivities 15 to 38% too high.", "The indices and the reflectance, at normal incidence, hold well below the gap and above the vibrations, and the polarisability is by Clausius and Mossotti's relation. A single permittivity is a mean over directions, and the single index and the reflectance follow from the mean electronic permittivity. The principal indices are listed lowest first, and the birefringence is their spread.", "Tensors have x along a and y in the plane of a and b, and a Born tensor is that of the atom at its site's listed position, with a row for each direction of the field. An element's sites are numbered in the structure's order.", "The listed frequencies are harmonic, at Γ and transverse, with each degenerate set given once. Stability away from Γ wasn't calculated.", "The values leave out spin–orbit coupling.", "The remaining notes are on the crystal's structure and ground state.", "r²SCAN puts Cu's and Ag's filled d levels too high, so such a compound's gap is typically 0.6 to 1.1 eV too narrow, and can close."], "caution": "Some of these results are doubtful; see the notes after them.", "structure": {"cell": {"a": 4.085, "b": 13.931, "c": 10.594}, "sites": [["K", "4c", 0, 0.256, 0.25], ["Cu", "4c", 0, 0.5314, 0.25], ["Th", "4a", 0, 0, 0], ["S", "4c", 0, 0.936, 0.25], ["S", "8f", 0, 0.3747, 0.5701]], "relaxed_in": "r²SCAN", "starting_structure": "a measured one from the Crystallography Open Database"}, "values": {"static_permittivity": 11.5, "electronic_permittivity": 5.15, "ionic_permittivity": 6.34, "refractive_index": 2.27, "principal_refractive_indices": [1.943, 2.404, 2.426], "birefringence": 0.483, "reflectance_below_the_gap": 0.151, "electronic_polarisability_Å3_per_formula_unit": 20.9, "static_permittivity_tensor": [[13.1, 0, 0], [0, 6.63, 0], [0, 0, 14.7]], "electronic_permittivity_tensor": [[5.78, 0, 0], [0, 3.78, 0], [0, 0, 5.88]], "born_charges_e": [{"site": "K", "mean": 1.32, "tensor": [[1.12, 0, 0], [0, 1.69, 0], [0, 0, 1.15]]}, {"site": "Cu", "mean": 0.26, "tensor": [[0.49, 0, 0], [0, 0.28, 0], [0, 0, 0.01]]}, {"site": "Th", "mean": 4.76, "tensor": [[6.02, 0, 0], [0, 2.12, 0.4], [0, 0.36, 6.13]]}, {"site": "S1", "mean": -2.16, "tensor": [[-1.6, 0, 0], [0, -1.01, 0], [0, 0, -3.87]]}, {"site": "S2", "mean": -2.09, "tensor": [[-3.01, 0, 0], [0, -1.54, 0.18], [0, 0.44, -1.71]]}], "infrared_active_frequencies_cm-1": [49, 78, 79, 88, 96, 113, 122, 125, 180, 214, 218, 230, 254, 256, 268, 280], "permittivity_that_each_adds": [0.04, 0.02, 0.66, 0.07, 0.01, 0.9, 0.02, 0.55, 1.46, 0.95, 0.84, 0.09, 0.16, 0.0, 0.22, 0.35], "other_optical_frequencies_cm-1": [57, 71, 71, 78, 93, 115, 121, 178, 204, 210, 227, 228, 233, 249, 274, 285, 334], "highest_polar_longitudinal_frequency_cm-1": 329}, "ground_state": {"method": "r²SCAN", "program": "dft", "energy_above_hull_meV_per_atom": 0, "magnetic_order": "none"}, "notes_on_the_results": {"notes": ["The k-mesh may be coarse for the vibrations. It wasn't refined further, since a small error in their forces would change the static permittivity by under 4%.", "Of the 6.34 that the ions add to the mean permittivity, 1.46 comes from the vibration at 180 cm⁻¹ (kinetic energy 83% S), 0.95 from that at 214 cm⁻¹ (92% S) and 0.90 from that at 113 cm⁻¹ (47% Cu, 32% Th and 20% S). The lowest vibration that adds 0.1 or more is at 79 cm⁻¹ (74% K and 18% Th), and adds 0.66. The polar vibrations' mean frequency, weighted by what each adds and taken over inverse squares, is 140 cm⁻¹. That leaves out those under 79 cm⁻¹, which together add only 0.06.", "The lowest optical vibration's kinetic energy is 68% Th, 17% K and 15% S, and the highest one's 100% S.", "The structure's symmetry forbids piezoelectricity."]}, "run_times": {"this_property": ["r²SCAN DFPT Γ-point phonons, permittivity and Born charges with their ground state (12 atoms, 81 k-points, further k-points of its own for the field's response): 61 s on 16 vCPUs (AMD EPYC)."]}}